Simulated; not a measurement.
{"formula": "Hg(NO3)(OH)", "space_group": "P2_1/c", "property": "point defect", "of": {"defect": "Eu on Hg's site"}, "method": {"name": "HSE06 supercell at one k-point, with the atoms held where r²SCAN+rVV10 left them after a search in PBEsol, and corrected for its size", "program": "VASP 6.6.1, with our DFT code for the band gap and the permittivities, and pydefect 0.10.1 for the correction", "known_error": "Levels of a 4f shell weren't checked against measurement, but in r²SCAN Eu's lay 1.1 and 2.9 eV nearer the valence band, in two crystals, than an empirical model of spectra puts them."}, "notes": ["Charges from +3 to −1 were calculated, in a supercell of 84 atoms whose images lie 9.7 Å apart. There, at one mean-value k-point, away from Γ, VASP relaxed 17 defect structures with PBEsol, and then, with r²SCAN+rVV10, the best at each charge that the defect held. A relaxation stops, often at its first step in the second functional, once it is predicted to gain under 4 meV more in the first or 8 meV in the second, and that gain is counted. One that runs out of steps may have up to 50 meV left. The size correction (after Kumagai and Oba) uses a static permittivity of 6.5 to 9.4 by axis.", "Each charge's spin was set by Hund's rule.", "The remaining notes are on the crystal's structure and ground state.", "The gap in r²SCAN+rVV10 is typically 20 to 30% too narrow, by our tests."], "caution": "Some of these results are doubtful; see the notes after them.", "structure": {"cell": {"a": 6.517, "b": 7.163, "c": 7.621, "beta": 114.42}, "sites": [["Hg", "4e", 0.004, 0.1311, 0.2725], ["N", "4e", 0.4135, 0.159, 0.0811], ["H", "4e", 0.2754, 0.6358, 0.9502], ["O", "4e", 0.1095, 0.6305, 0.9024], ["O", "4e", 0.213, 0.1049, 0.0384], ["O", "4e", 0.4266, 0.5722, 0.2977], ["O", "4e", 0.4434, 0.2005, 0.4961]], "relaxed_in": "r²SCAN+rVV10", "starting_structure": "a calculated one from the Materials Project"}, "values": {"stable_charges": null, "transition_levels": null}, "ground_state": {"method": "r²SCAN+rVV10", "program": "our DFT code", "energy_above_hull_meV_per_atom": 0, "magnetic_order": "none"}, "notes_on_the_results": {"notes": ["VASP then ran HSE06 on three of the defect's structures and on the perfect cell, with the atoms held. Those are the states that were stable in r²SCAN or might become so, with any other spin that lay lowest in PBEsol but that neither of the two could hold, and the hybrid hasn't tested any other charge. The valence-band top is the perfect cell's highest level, moved by r²SCAN's step from its k-point to the true top, and the gap of 3.8 eV is HSE06's by our DFT code. These values leave out spin–orbit coupling, which narrows the ground state's gap by 0.03 eV.", "Its levels in HSE06 aren't settled, since not every run finished soundly.", "Counting from the valence-band top, the study from r²SCAN+rVV10's energies, in the same gap, has (+1/0) at 3.12 eV; (0/−1) at 3.25 eV.", "These further numbers aren't settled. A state at a charge of −1 isn't counted, since some of the charge is in a band. If it is counted, then by HSE06's own states, at +1 and −1, (+1/−1) lies 0.11 eV below the conduction-band bottom. The energy of so spread an electron depends on the cell. At its one k-point, the perfect crystal's lowest empty level lies 0.35 eV above the conduction-band bottom, and the electron gains up to 0.13 eV by exchange with itself."]}, "run_times": {"this_property": ["Our DFT code, r²SCAN single point (28 atoms, 36 k-points): 7 s on 4 vCPUs (AMD EPYC 9R45).", "Our DFT code, r²SCAN single point (28 atoms, 120 k-points): 10 s on 16 vCPUs (AMD EPYC).", "Our DFT code, r²SCAN single point with band energies, 2 runs (28 atoms, 36 k-points): 8 s (bands at 16 k-points) and 14 s (bands at 92 k-points) on 16 vCPUs (AMD EPYC).", "Our DFT code, HSE06 single point with band energies (28 atoms, 36 k-points, bands at 1 k-point): 3.2 min on 16 vCPUs (Intel Xeon).", "Our DFT code, r²SCAN single point with band energies (28 atoms, 60 k-points, bands at 4 k-points): 12 s on 16 vCPUs (Intel Xeon).", "Our DFT code, r²SCAN DFPT Γ-point phonons, permittivity and Born charges with their ground state (28 atoms, 48 k-points, further k-points of its own for the field's response): 1.9 min on 16 vCPUs (Intel Xeon).", "pydefect, finite-size charge corrections, 20 runs: 2 to 4 s each on 4 vCPUs, summing to 52 s.", "Its runs, timed or not, include those on the perfect crystal, and the semilocal search for the defect's structures."]}}